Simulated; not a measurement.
{"formula": "Sb2Te2Se", "space_group": "R-3m", "property": "surface energy and band edges", "of": {"face": "(0 1 -1 8)", "termination": "Te, with Sb at 0.32 Å beneath it as cut"}, "method": {"name": "r²SCAN+rVV10 on a slab, with HSE06 for the band edges that are marked so", "program": "dft", "known_error": "In our tests on ten faces, ionisation energies were on average 0.4 eV off in HSE06 and 0.8 in r²SCAN, and up to 1.1 and 1.7 too low (MgO), and seven faces' affinities 0.3 and 0.4 eV off on average, and up to 0.9 and 1.2; the surface energy is untested."}, "notes": ["Layers, chains or molecules can stay where the learned potential left them, with forces under the limit, so the outer atoms' moves are unsure.", "The cut breaks 3.4 Sb–Se (3.01 Å) and 3.4 Sb–Te (2.98 Å) bonds per nm², for the two new faces together.", "The slab is bare and stoichiometric. A learned potential (PET-OMat) chose its cut and starting positions, from which r²SCAN+rVV10 relaxed it, with its middle held. A reconstruction may have been missed.", "The remaining notes are on the crystal's structure and ground state.", "The ground state's two gaps alone don't show whether spin–orbit coupling has inverted the bands.", "Without spin–orbit coupling, a narrow gap in r²SCAN+rVV10 of a compound of Sb, Te, Hg or Tl can be too wide as well as too narrow.", "With spin–orbit coupling a gap in r²SCAN+rVV10 is usually too narrow, unless the bands are inverted, so it needn't be nearer the real one than the gap without."], "caution": "Some of these results are doubtful; see the notes after them.", "structure": {"cell": {"a": 4.199, "c": 30.501}, "sites": [["Sb", "6c", 0, 0, 0.3919], ["Te", "6c", 0, 0, 0.218], ["Se", "3a", 0, 0, 0]], "relaxed_in": "r²SCAN+rVV10", "starting_structure": "a measured one from the Crystallography Open Database", "slab": {"atoms": 40, "thickness_A": 21.1, "surface_cell": {"a": 4.2, "b": 14.05, "gamma": 90.0}}}, "values": {"surface_energy_J_per_m2": 0.34, "ionisation_energy_eV": 4.58, "electron_affinity_eV": 4.4, "ionisation_energy_hse06_eV": 4.64, "electron_affinity_hse06_eV": 4.29, "gap_at_face_eV": 0.19, "tensile_surface_stress_averaged_over_directions_N_per_m": 0.0, "outer_atoms_move_out_from_slab_middle_A": {"Te": -0.08}}, "ground_state": {"method": "r²SCAN+rVV10", "program": "dft", "energy_above_hull_meV_per_atom": 0, "magnetic_order": "none"}, "notes_on_the_results": {"notes": ["The values leave out spin–orbit coupling, which takes the crystal's gap from 0.19 to 0.08 eV, and can move both band edges. If it inverts the bands, the real face may have states that cross the gap.", "The remaining notes are on the crystal's structure and ground state.", "Learned potentials relaxed some other structures of this formula and put them higher, and DFT didn't calculate them, so one may still be lower."]}, "run_times": {"this_property": ["The learned potential PET-OMat, first guess at the structure, which DFT may not use (5 atoms): 11 s on 4 vCPUs (AMD EPYC).", "The learned potential PET-OMat, screening and relaxations of candidate slabs, 3 runs (at most 128 atoms): from 27 s (1 face) to 85 s (14 faces) on 16 vCPUs (Intel Xeon), summing to 2.6 min.", "r²SCAN+rVV10 relaxation in a fixed cell, 6 runs (cell with vacuum): from 24 s (15 atoms, 36 k-points, 2 steps) to 12 min (45 atoms, 12 k-points, 5 steps) on 16 vCPUs (AMD EPYC), summing to 31 min.", "r²SCAN+rVV10 single point, 6 runs: from 10 s (5 atoms, 196 k-points) to 29 s (15 atoms, 49 k-points, cell with vacuum) on 4 vCPUs (AMD EPYC), summing to 1.8 min.", "r²SCAN+rVV10 single point, 6 runs (cell with vacuum): from 62 s (30 atoms, 8 k-points) to 3.9 min (45 atoms, 14 k-points) on 16 vCPUs (AMD EPYC), summing to 11 min.", "r²SCAN+rVV10 single point with band energies, 3 runs (cell with vacuum): from 23 s (15 atoms, 49 k-points, bands at 16 k-points) to 9.5 min (45 atoms, 14 k-points, bands at 26 k-points) on 16 vCPUs (AMD EPYC), summing to 14 min.", "r²SCAN+rVV10 single point with band energies, 2 runs (5 atoms, bands at 1 k-point): 7 s (100 k-points) and 7 s (121 k-points) on 4 vCPUs (AMD EPYC).", "HSE06 single point with band energies, 4 runs (5 atoms, 100 k-points): from 28 s (bands at 3 k-points) to 53 s (bands at 4 k-points) on 16 vCPUs (AMD EPYC), summing to 2.5 min.", "HSE06 single point, 3 runs (cell with vacuum): from 44 s (10 atoms, 16 k-points) to 2.5 h (30 atoms, 8 k-points) on 16 vCPUs (AMD EPYC), summing to 3.3 h.", "Together these used 68 vCPU-hours.", "These runs were for 3 cuts of its faces together."]}}